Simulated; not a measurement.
{"formula": "Pb0.933Sn0.067Se", "space_group": "Fm-3m", "property": "random alloy", "of": {"alloy": "Pb1-xSnxSe", "x": 0.067}, "method": {"name": "r²SCAN+rVV10 on a special quasirandom cell of 90 atoms, at 0 K and without the entropy of mixing; the gap is HSE06's without spin–orbit coupling, self-consistent on one k-point, plus what a dense mesh adds in the end members, and with degenerate band edges averaged", "program": "The DFT code, and icet 4.0 for the arrangement", "known_error": "In our tests on 56 compounds of Tl, Pb or Bi, HSE06 without spin–orbit coupling missed the measured gap by 0.5 eV on average, and was usually too wide."}, "notes": ["In our tests two codes' mixing energies differed by up to 1.3 meV per atom, which here would be 0.04 eV in the interaction parameter.", "The cell holds only 3 Sn atoms, so it is a rough stand-in for a random alloy.", "The distances are means over each shared site's 6 nearest atoms.", "The formation energy is relative to fcc Pb, grey Sn and trigonal Se."], "caution": "Some of these results are doubtful; see the notes after them.", "structure": {"cell": {"a": 6.131}, "sites": [[{"Pb": 0.933, "Sn": 0.067}, "4a", 0, 0, 0], ["Se", "4b", 0.5, 0.5, 0.5]], "relaxed_in": "r²SCAN+rVV10", "starting_structure": "one between the relaxed PbSe and SnSe, both begun in the structure of PbSe, which is a measured one from the Crystallography Open Database"}, "values": {"band_gap_eV": 0.61, "band_gap_with_spin_orbit_eV": null, "gap_type": "direct", "valence_top_at": "L", "conduction_bottom_at": "L", "bowing_at_this_x_eV": null, "end_members_gaps_in_this_structure_eV": {"PbSe": 0.72}, "mixing_energy_meV_per_atom": 1.1, "interaction_parameter_eV_per_shared_site": 0.035, "formation_energy_eV_per_atom": -0.653, "density_g_per_cm3": 8.08, "volume_Å3_per_atom": 28.81, "volume_above_vegards_law_percent": 0.1, "mean_nearest_neighbour_distances_Å": {"Pb–Se": 3.07, "Sn–Se": 3.02}}, "ground_state": {"method": "r²SCAN+rVV10", "program": "dft", "energy_above_hull_meV_per_atom": 4}, "notes_on_the_results": {"notes": ["The gap with spin–orbit coupling has no value, since the coupling was calculated in r²SCAN+rVV10, whose gap is too small here, beside the coupling's strength in these elements, for its change to be carried over safely to HSE06.", "The bowing has no value, since SnSe has no gap without exact exchange, and in HSE06 its bands may come closer than the 0.10 eV at the points that were read, or be inverted.", "By a learned potential, SnSe would distort in this structure and gain 2 meV per atom. Its energy and volume leave that out, while the alloy's cell was free to distort, so the mixing energy may be too low, and the departure from Vegard's law may be the distortion's.", "The structure is the supercell's average, in PbSe's symmetry, and the atoms lie up to 0.07 Å from its sites. A learned potential took the relaxation's first steps, and DFT finished it."]}, "run_times": {"this_property": ["r²SCAN+rVV10 single point, 4 runs (2 atoms): from 3 s (6×6×6 k-mesh, spin-polarised) to 8 s (360 k-points) on 4 vCPUs (AMD EPYC), summing to 17 s.", "r²SCAN+rVV10 relaxation (2 atoms, 7×7×7 k-mesh, 4 steps): 10 s on 4 vCPUs (AMD EPYC 7R43).", "r²SCAN+rVV10 single point with band energies, 4 runs (2 atoms): from 3 s (7×7×7 k-mesh, bands at 73 k-points) to 11 s (45 k-points, bands at 3 k-points) on 4 vCPUs (Intel Xeon), summing to 27 s.", "r²SCAN+rVV10+SOC single point with band energies, 3 runs (2 atoms): from 4 s (6×6×6 k-mesh, bands at 6 k-points) to 18 s (45 k-points, bands at 3 k-points) on 4 vCPUs, summing to 40 s.", "r²SCAN+rVV10+SOC single point with density of states (2 atoms, 13×13×13 k-mesh): 9 s on 4 vCPUs (AMD EPYC).", "The learned potential PET-MAD, first guess at the structure, which DFT may not use (2 atoms): 12 s on 4 vCPUs (Intel Xeon).", "r²SCAN+rVV10 single point, 3 runs (2 atoms): from 5 s (9×9×9 k-mesh) to 7 s (360 k-points) on 4 vCPUs (AMD EPYC), summing to 18 s.", "r²SCAN+rVV10 relaxation (2 atoms, 7×7×7 k-mesh, 4 steps): 6 s on 4 vCPUs (AMD EPYC).", "r²SCAN+rVV10 relaxation (90 atoms, 2×2×2 k-mesh, 7 steps): 3.5 min on 16 vCPUs (AMD EPYC).", "r²SCAN+rVV10 single point with band energies, 6 runs (2 atoms, 432 k-points): from 4 s (bands at 26 k-points) to 9 s (bands at 416 k-points) on 4 vCPUs (AMD EPYC), summing to 33 s.", "r²SCAN+rVV10 single point with band energies (90 atoms, 1 k-point, bands at 4 k-points): 51 s on 16 vCPUs (AMD EPYC).", "The learned potential PET-MAD, relaxations of the shaken end members, with the choice of their supercell (90 atoms): 1.7 min on 4 vCPUs (AMD EPYC).", "HSE06 single point with band energies, 4 runs (2 atoms, bands at 3 k-points): from 6 s to 7 s (both of those: 45 k-points) on 16 vCPUs (Intel Xeon), summing to 27 s.", "icet and the learned potential PET-MAD, search for a special quasirandom structure, and its relaxation to start DFT from (90 atoms): 55 s on 4 vCPUs (AMD EPYC).", "HSE06 single point with unfolded bands (90 atoms, 1 k-point, bands at 1 k-point): 30 min on 32 vCPUs (AMD EPYC).", "r²SCAN+rVV10+SOC single point with band energies (90 atoms, 1 k-point, bands at 1 k-point): 2.4 min on 16 vCPUs (AMD EPYC).", "Together these used 18 vCPU-hours.", "Of these, the runs added for a random alloy's supercell (methods run: r²SCAN+rVV10, a learned potential, HSE06, r²SCAN+rVV10+SOC) used 18 vCPU-hours.", "A calculation may also rest on runs that weren't added for it.", "Its runs, timed or not, include those on its pure end members."]}}